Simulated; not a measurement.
{"formula": "EuMg5Bi2Sb2", "space_group": "P-3m1", "property": "Bader charges", "method": {"name": "r²SCAN+rVV10, with Bader's analysis of the density", "program": "our DFT code", "known_error": "In our tests on over 100 crystals, our DFT code's and VASP's mean charges of an element differed by 0.01 e in the median, and by about 0.3 e at most, in perchlorates, where our DFT code's match a calculation with all the electrons."}, "notes": ["A Bader charge is not an oxidation state: in a salt it's usually smaller, and in an alloy it also counts how the atoms share the space.", "Our own script averages the atoms' charges, and gives any maximum of the density on a bond between two like atoms of a non-metal or metalloid to those atoms.", "Electrons between the atoms, as in an electride, count as an atom's unless the density has a maximum there.", "The values leave out spin–orbit coupling.", "The remaining notes are on the crystal's structure and ground state.", "r²SCAN can make the volume of a compound of divalent Eu 5% too small."], "caution": "The crystal's structure or ground state is in some doubt; see the notes after the results.", "structure": {"cell": {"a": 4.664, "c": 15.036}, "sites": [["Eu", "1a", 0, 0, 0], ["Mg", "1b", 0, 0, 0.5], ["Mg", "2d", "1/3", "2/3", 0.1907], ["Mg", "2d", "1/3", "2/3", 0.6795], ["Bi", "2d", "1/3", "2/3", 0.3907], ["Sb", "2d", "1/3", "2/3", 0.8718]], "relaxed_in": "r²SCAN+rVV10", "starting_structure": "a calculated one, made by putting other elements into a structure from the Materials Project or the Crystallography Open Database and relaxing it with the learned potential PET-OMat"}, "values": {"mean_charges_e": {"Eu": 1.35, "Mg": 1.54, "Bi": -2.29, "Sb": -2.24}, "mean_basin_volumes_Å3": {"Eu": 22.4, "Mg": 7.9, "Bi": 56.8, "Sb": 53.8}}, "ground_state": {"method": "r²SCAN+rVV10", "program": "our DFT code", "energy_above_hull_meV_per_atom": 0, "magnetic_order": "ferromagnetic", "kind_of_order_is_decided_in_this_method": false}, "notes_on_the_results": {"notes": ["The remaining notes are on the crystal's structure and ground state.", "The magnetic order is undecided, since the lowest states are too close to rank with confidence.", "r²SCAN puts europium's filled 4f states too high, which often closes a gap, and then makes its magnetic order unreliable. In that functional the crystal's electrons nearly fill whole bands, so the real one may well be a semiconductor.", "Spin–orbit coupling takes the ground state's density of states at the Fermi level from 0.06 to 0.20 per eV per atom.", "r²SCAN+rVV10 can choose the wrong magnetic order in a metal."]}, "run_times": {"this_property": ["Our DFT code, r²SCAN+rVV10 single point with Bader charges (10 atoms, 432 k-points, spin-polarised): 47 s on 16 vCPUs (Intel Xeon)."]}}